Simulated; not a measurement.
{"series": "Guests as interstitials at the Σ5 (310)[001] symmetric tilt boundary of CoAl (CsCl type)", "what_changes": "the guest", "about": "These values are gathered from the members' own records, and the series may have further members that aren't given here. A pair of members is compared in the methods that have both. The methods disagree on it if two put it in opposite orders, each by more than any stated margin, and it's otherwise too close to tell if one is within that margin. Signs are counted likewise. A percentage is null where the mean size is within the margin. Agreement between methods doesn't show that they're right.", "quantities": [{"quantity": "segregation energy, in eV: the guest's lowest form at the boundary less its lowest in the bulk, so negative where it's bound", "methods_and_checks": ["A guest is kept to its named sort of site, in the bulk too, though it may prefer another. In our tests on 6 cases in conducting compounds, twice the area moved the lowest segregation energy by 0.03 eV on average (3% of the mean size, and at most 0.05 eV), and the change in the work of separation by 0.02 eV on average (2% of the mean size, and at most 0.03 eV). Harder searches on other potentials found a form over 0.05 eV lower, in the bulk or at the boundary, in 1 of 20 random cases, and on the faces in 1 of 20. The wider cells were of NiAl, RuAl and TiN, the searches were in those, ZrN and TaN, and neither had a silicide or an antisite. An added guest in a conducting compound has many forms. Too few measurements could be compared to pass or fail our segregation energies in conducting compounds. Against the only one, a loosely measured free energy in NiAl, r²SCAN bound the guest too strongly, by 438% of the measured size."], "members": [{"member": "B as an interstitial"}, {"member": "C as an interstitial"}, {"member": "O as an interstitial"}, {"member": "F as an interstitial"}]}, {"quantity": "change in the ideal work of separation, in eV for each guest, when the boundary is parted into two free faces, with the guest in its lowest form on or just under either face", "methods_and_checks": ["A guest is kept to its named sort of site, in the bulk too, though it may prefer another. In our tests on 6 cases in conducting compounds, twice the area moved the lowest segregation energy by 0.03 eV on average (3% of the mean size, and at most 0.05 eV), and the change in the work of separation by 0.02 eV on average (2% of the mean size, and at most 0.03 eV). Harder searches on other potentials found a form over 0.05 eV lower, in the bulk or at the boundary, in 1 of 20 random cases, and on the faces in 1 of 20. The wider cells were of NiAl, RuAl and TiN, the searches were in those, ZrN and TaN, and neither had a silicide or an antisite. An added guest in a conducting compound has many forms. Too few measurements could be compared to pass or fail our changes to cohesion in conducting compounds. r²SCAN had the right sign for 0 of 2 guests that mechanical tests find to strengthen NiAl's boundaries, or for 2 of 2 with the guest left where the cut finds it. No other compound was checked."], "members": [{"member": "B as an interstitial"}, {"member": "C as an interstitial"}, {"member": "O as an interstitial"}, {"member": "F as an interstitial"}]}]}